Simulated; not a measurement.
{"formula": "Zr3Rh", "space_group": "I-42m", "property": "a calculation that gave no result", "of": {"calculation": "magnetocrystalline anisotropy", "settings": {"functional": "r2SCAN", "self-consistent": false}}, "method": {"name": "magnetocrystalline anisotropy, for the crystal as relaxed in r²SCAN", "program": "dft"}, "caution": "The crystal's structure or ground state is in some doubt; see the notes after the results.", "structure": {"cell": {"a": 10.721, "c": 5.749}, "sites": [["Zr", "8f", 0.3548, 0, 0], ["Zr", "8i", 0.0959, 0.0959, 0.2366], ["Zr", "8i", 0.2045, 0.2045, 0.7471], ["Rh", "8g", 0.2938, 0, 0.5]], "relaxed_in": "r²SCAN", "starting_structure": "a calculated one from the Materials Project"}, "ground_state": {"method": "r²SCAN", "program": "dft", "energy_above_hull_meV_per_atom": 1, "magnetic_order": "ferromagnetic", "kind_of_order_is_decided_in_this_method": false}, "notes_on_the_results": {"notes": ["The anisotropy is not settled, since the spins' response to spin–orbit coupling could not be solved.", "The remaining notes are on the crystal's structure and ground state.", "Learned potentials relaxed some other structures of this formula and put them higher, and DFT didn't calculate them, so one may still be lower.", "The magnetic order is undecided, since the lowest states are too close to rank with confidence. DFT often gives a metal weak moments that the real one lacks, so this one's may not be real."]}, "run_times": {"this_calculation": ["r²SCAN single point with force-theorem magnetic anisotropy, stopped by an error (16 atoms, 192 k-points, spin-polarised): 1.7 min on 16 vCPUs (AMD EPYC)."]}}